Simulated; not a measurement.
{"formula": "SrNiIO6", "space_group": "C2", "property": "effective masses", "method": {"name": "r²SCAN without spin–orbit coupling or phonons, as the bare bands' conductivity masses, averaged over each edge's carriers at 300 K", "program": "The DFT code and BoltzTraP2 26.3.1"}, "notes": ["A carrier's mass is the harmonic mean over directions.", "The distance to the next band is the least at one k-point, among the states within 0.1 eV of the edge.", "A density-of-states mass is that of one band with both spins which would hold as many carriers.", "The moments are held in their order, which a real crystal may have lost at 300 K. Another order, even of nearly the same energy, can halve or double a heavy mass.", "Values are capped at 50 mₑ. A heavier mass is only rough, and the interpolation's noise can make it far too light.", "Coordinates of k are in the reciprocal axes of the conventional cell.", "The remaining notes are on the crystal's structure and ground state.", "r²SCAN can choose the wrong magnetic order, or give one to a crystal that really has none."], "caution": "Some of these results are doubtful; see the notes after them.", "values": {"electron_mass_mₑ": 3.8, "electron_masses_by_direction_mₑ": {"at 19° from the normal to the bc plane": 2.2, "along b": 4.5, "at 19° from c": 8.9}, "electron_density_of_states_mass_mₑ": 2.7, "effective_density_of_conduction_states_at_300_K_per_cm3": 1.1e+20, "conduction_bottom_at": "zone-boundary point k = (0, 1, 0.5)", "distance_to_the_next_conduction_band_of_its_spin_eV": 2.3, "distance_to_the_conduction_bottom_of_the_other_spin_eV": 1.02, "hole_mass_mₑ": 5.6, "hole_masses_by_direction_mₑ": {"at 2° from a": 2.4, "along b": 8.4, "at 2° from the normal to the ab plane": "over 50"}, "hole_density_of_states_mass_mₑ": 5.0, "effective_density_of_valence_states_at_300_K_per_cm3": 2.8e+20, "valence_top_at": "zone-boundary point k = (0, 0, 0.5)", "distance_to_the_next_valence_band_of_its_spin_eV": 0.92, "distance_to_the_valence_top_of_the_other_spin_eV": 0.64}, "structure": {"cell": {"a": 5.161, "b": 8.637, "c": 5.422, "beta": 91.46}, "sites": [["Sr", "2a", 0, 0, 0], ["Ni", "2b", 0, 0.6724, 0.5], ["I", "2b", 0, 0.3371, 0.5], ["O", "4c", 0.1216, 0.5077, 0.6946], ["O", "4c", 0.1726, 0.2009, 0.7109], ["O", "4c", 0.1935, 0.8225, 0.6864]], "relaxed_in": "r²SCAN", "starting_structure": "a calculated one from the Alexandria database"}, "ground_state": {"method": "r²SCAN", "program": "dft", "energy_above_hull_meV_per_atom": 0, "magnetic_order": "ferromagnetic", "kind_of_order_is_decided_in_this_method": false}, "notes_on_the_results": {"notes": ["Holes, whose edge lies at the zone-boundary point k = (0, 0, 0.5): 2.44 mₑ at 2° from a, 8.41 along b and 110 at 2° from the normal to the ab plane, with a harmonic mean of 5.58. Their density-of-states mass, that of one band with both spins which would hold as many carriers as all their valleys do, is 4.97 mₑ. At the edge's own wavevector, the next band of its spin lies 1.29 eV lower. Among the states within 0.1 eV of the edge, that vertical distance falls to about 0.92 eV. The other spin's edge lies about 0.64 eV lower.", "HSE06 puts the valence top at Γ, so the holes' masses may differ from these.", "The gap of these bands, 0.68 eV, is well under HSE06's, 2.37, but HSE06 can overstate the gaps of such compounds, so either may be the nearer.", "The remaining notes are on the crystal's structure and ground state.", "The magnetic order is undecided, since the lowest states are too close to rank with confidence.", "The gap depends on the order: in r²SCAN and on the same k-points, another state, with opposed spins and no net moment, has a gap that is 0.06 eV wider.", "Without a U, the gap in r²SCAN of a compound with moments on an open d shell can be several times too narrow."], "on_the_method": {"known_error": "We have no test on magnets or on bands as narrow as its electrons' and holes', whose masses depend strongly on the functional, and whose real carriers often hop as small polarons."}}, "run_times": {"this_property": ["r²SCAN single point with band energies, 4 runs (9 atoms, 360 k-points, spin-polarised): from 19 s (bands at 295 k-points) to 33 s (bands at 320 k-points) on 16 vCPUs, summing to 1.8 min.", "BoltzTraP2, band interpolation and Boltzmann transport (9 atoms, 2 bands, 384 irreducible k-points): 3 s on 4 vCPUs (AMD EPYC).", "Together these used 28 vCPU-minutes."]}}